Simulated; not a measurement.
{"property": "migration barrier of a dopant or an impurity", "host": "CaF2", "host_structure": "fluorite-type", "guest": "W", "defect": "interstitial W", "charge": 2, "unpaired_electrons": 0, "choice_of_charge": "A rough first look in r²SCAN tried the charges +6, +5, +4, +3 and +2. This one was taken as the lowest of those over part of the gap. It needn't be the stable one at a given Fermi level.", "definition": "The highest point of the lowest path that was found on which the guest can travel without end in at least one direction, counted from the defect's lowest form (a form is a relaxed local minimum), at a fixed charge and spin. As for diffusion in equilibrium, the path needn't pass through that form, though a guest that starts there has to get out of it first. The guest may take a host atom's site while that atom stays beside it (within 3.3 Å for the lowest form, unless the path has a lower one, and about 4.7 Å on the way, or 0.3 Å more in the larger cell). It leaves out the energy to form the defect, and any trapping at others.", "method": "Plane-wave PAW DFT in our DFT code, on the host's r²SCAN lattice, with the supercell fixed and all atoms free. Forms were relaxed from many starts and joined by climbing-image elastic bands, in r²SCAN at 420 eV, in 81 sites with one mean-value k-point. The search then went on from its low forms and hops in 324 sites with the Γ point. In all it took 280 relaxations and 213 bands in r²SCAN. r²SCAN's barrier is from single points on the deciding structures, at 520 eV with one mean-value k-point. HSE06's adds to each of those the change from r²SCAN to HSE06 in the 81-site cell, where both relaxed the forms and the bands. HSE06 had no search of its own. The barrier has no spin polarisation. Single points at 420 eV, with the searches' k-points, then tested the lowest form and the highest saddle against r²SCAN's triplet and, if that lay under 2.5 eV above, against a start with opposite spins. Warnings about magnetism can come from those. A charged cell has a uniform background, and no correction, which would nearly cancel in a barrier. There is no zero-point, thermal, spin–orbit or added dispersion term.", "known_errors": "Against measured barriers of interstitials, r²SCAN missed 13 in covalent semiconductors, mostly silicon, by 0.11 eV on average (at worst 0.75 too low); 5 of H, Li and He in TiO₂, SnO₂ and In₂O₃ by 0.42 eV on average (at worst 1.15 too low); and 10 loosely measured ones, most in nitrides, by 0.43 eV on average (at worst 1.15 too low). HSE06 did about as well. None was of a halogen or in HfO₂, ZrO₂ or Al₂O₃, and a measured barrier can include trapping or be along a harder direction. The search can miss a lower form or path. A second one, with other random starts and twice the effort, moved 3 of 97 barriers by over 0.1 eV. VASP, on the same structures, came within 0.02 eV of 18 r²SCAN barriers of closed-shell defects in hosts with a gap, on average, and 0.11 at worst.", "doubts": ["Some of these results are doubtful; see the notes after them."], "migration_barrier_eV": {"r2SCAN": 3.67, "HSE06": 3.65}, "r2SCAN_barrier_is_for_travel": "in all three dimensions", "directions": {"about": "These are r²SCAN's as relaxed, and those by extent count from form A. Directions and planes are in the conventional cell, and stand for their equivalents, which together may span more dimensions than one path does. All but the lowest had a lighter search, and so are upper bounds.", "r2SCAN_barriers_by_extent_of_travel_eV": {"in all three dimensions": 3.67}}, "path": {"about": "Structures and energies here are r²SCAN's as relaxed, before the final single points, and energies count from form A. A letter stands for all of a form's copies by symmetry, and a hop may be taken either way. Up to five of the lowest forms are listed, with those on the path. Other atoms than those named may lie well off their sites.", "forms": {"A": {"r2SCAN_energy_eV": 0.0, "is": "W between the sites. Nearest to the guest are 8 F at 2.19 to 2.20 Å."}, "B": {"r2SCAN_energy_eV": 2.02, "is": "W on a site of Ca, with a displaced Ca atom 2.8 Å from it. Nearest to the guest are 8 F at 2.20 to 2.33 Å."}, "C": {"r2SCAN_energy_eV": 2.28, "is": "W 0.8 Å from a site of Ca, with a displaced Ca atom 3.1 Å from it. Nearest to the guest are 5 F at 1.92 to 2.13 Å."}, "D": {"r2SCAN_energy_eV": 2.43, "is": "W between the sites, with a displaced Ca atom 3.2 Å from it. Nearest to the guest are 4 F at 1.91 to 2.01 Å."}, "E": {"r2SCAN_energy_eV": 2.47, "is": "W 0.7 Å from a site of Ca, with a displaced Ca atom 3.0 Å from it. Nearest to the guest are 5 F at 1.96 to 2.14 Å."}, "F": {"r2SCAN_energy_eV": 2.76, "is": "W between the sites, with a displaced Ca atom 3.1 Å from it. Nearest to the guest are 5 F at 1.89 to 2.27 Å."}}, "hops": [{"hop": 1, "between": ["A", "D"], "largest_moves": "Ca by 2.0 Å and W by 1.7 Å", "r2SCAN_energies_along_it_eV": [0.0, 0.27, 1.51, 3.25, 3.0, 2.73, 2.51, 2.46, 2.43]}, {"hop": 2, "between": ["F", "D"], "largest_moves": "F by 1.7 Å", "r2SCAN_energies_along_it_eV": [2.76, 2.81, 2.72, 2.53, 2.44, 2.43]}, {"hop": 3, "between": ["F", "F"], "largest_moves": "W by 2.4 Å, Ca by 1.9 Å, Ca by 1.9 Å, F by 1.6 Å, F by 1.6 Å and F by 1.4 Å", "r2SCAN_energies_along_it_eV": [2.76, 2.84, 3.13, 3.42, 3.67, 3.5, 3.25, 3.06, 2.8, 2.76], "is_the_highest": true}], "a_sequence_of_hops_that_repeats": [1, 2, 3, 2, 1], "at_the_highest_saddle": "Nearest to the guest are 4 F at 1.94 to 1.99 Å."}, "r2SCAN_as_relaxed_by_sites_in_the_supercell_eV": {"81": 4.09, "324": 3.67, "81, for the larger cell's form and saddle": 4.25}, "structures": {"about": "The cells are the host's r²SCAN ones. The atoms are those within 4.5 Å of the guest, in Å from it, as r²SCAN relaxed them. The saddle needn't lie beside the lowest form.", "space_group": "Fm-3m (225)", "conventional_cell_ang": [[5.439, 0.0, 0.0], [0.0, 5.439, 0.0], [0.0, 0.0, 5.439]], "supercell_ang": [[0.0, 0.0, 16.316], [16.316, 0.0, 0.0], [0.0, 16.316, 0.0]], "lowest_form": ["W 0.00 0.00 0.00", "F -1.27 1.27 1.27", "F -1.27 1.27 -1.27", "F 1.27 1.27 -1.27", "F 1.27 1.27 1.27", "F -1.27 -1.27 1.27", "F 1.27 -1.27 1.27", "F 1.27 -1.27 -1.27", "F -1.27 -1.27 -1.27", "Ca -2.94 0.00 0.00", "Ca 0.00 2.94 0.00", "Ca 0.00 0.00 -2.94", "Ca 0.00 0.00 2.95", "Ca 2.95 0.00 0.00", "Ca 0.00 -2.95 0.00"], "highest_saddle": ["W 0.00 0.00 0.00", "F 1.75 0.73 -0.42", "F -1.75 -0.73 0.42", "F -1.21 1.57 -0.15", "F 1.21 -1.57 0.15", "Ca 0.12 1.74 -2.11", "Ca -0.12 -1.74 2.11", "F 1.44 -0.14 2.76", "F -1.44 0.14 -2.76", "F -1.43 -0.07 2.90", "F 1.43 0.07 -2.90", "F 0.90 3.10 -0.46", "F -0.90 -3.10 0.46", "Ca -2.89 1.30 1.50", "Ca 2.89 -1.30 -1.50", "Ca 2.90 1.33 1.51", "Ca -2.90 -1.33 -1.51", "F -1.37 2.69 2.54", "F 1.37 -2.69 -2.54", "F 1.41 2.67 2.59", "F -1.41 -2.67 -2.59", "F -4.14 0.04 -0.03", "F 4.14 -0.04 0.03", "Ca 0.02 1.35 4.07", "Ca -0.02 -1.35 -4.07", "Ca 0.08 4.15 1.37", "Ca -0.08 -4.15 -1.37", "F -1.47 2.96 -2.88", "F 1.47 -2.96 2.88"]}, "notes_on_the_results": {"doubts": ["4 of the search's elastic bands or relaxations gave no result, which could hide a lower path.", "r²SCAN's barrier changed by -0.58 eV from the smaller supercell to the larger, so it may not be converged in the cell's size.", "The program warned of excitonic_instability at the lowest form or on the highest hop, so an electronic state may not be the lowest.", "At the highest saddle the closed shell isn't the lowest electronic state. With opposite spins free to part, and no net moment, a single point is lower in r²SCAN by 0.42 eV; in HSE06, on r²SCAN's structure in the smaller cell, by 0.32 eV; in HSE06, at its own highest saddle in the smaller cell, by 0.32 eV. In r²SCAN a state with two unpaired electrons is 0.55 eV lower than the closed shell. The barrier as calculated is the closed shell's, and so may be too high, though another hop, which wasn't tested, could limit its fall."]}, "warnings_in_any_run_including_those_set_aside": {"cutoff_below_recommended": "The cutoff of 420 eV is below the recommended 500 eV.", "changed_orbitals": "An atom's p, d or f electrons moved to other orbitals or atoms between two SCF runs.", "neb_electronic_states": "The barrier may be based on energies from two different electronic states.", "neb_end_point": "The first end point is at least 0.293 eV higher than another geometry on the same side of the energy maximum, so the barrier from this end point is underestimated.", "excitonic_instability": "At the first end point and image 1 and image 2 and image 6 and image 7 and the last end point: This calculation may have missed a lower-energy state that has a band gap or unpaired electrons.", "lost_moment": "An atom or the cell lost its initial magnetic moment."}, "run_times": ["a first look at one charge, with several r²SCAN relaxations side by side, in our DFT code (82 atoms): 249 s on 16 vCPUs (AMD EPYC).", "a stretch of the search, which is many r²SCAN relaxations and elastic bands, in our DFT code, 7 runs (82 to 325 atoms): 3,215 to 6,802 s each on 16 vCPUs (AMD EPYC).", "r²SCAN single point, in our DFT code, 3 runs (82 atoms): 16 to 22 s each on 16 vCPUs (AMD EPYC).", "r²SCAN single point, at the higher cutoff and on the finer mesh, in our DFT code, 2 runs (325 atoms): 199 to 247 s each on 16 vCPUs (AMD EPYC).", "relaxations in r²SCAN and then in HSE06, in our DFT code (82 atoms): 86 s on 16 vCPUs (AMD EPYC).", "elastic bands in r²SCAN and then in HSE06, with their ends' relaxations, in our DFT code (82 atoms): 1,003 s on 16 vCPUs (AMD EPYC).", "HSE06 single point, in our DFT code (82 atoms): 80 s on 16 vCPUs (AMD EPYC).", "r²SCAN single points that test a closed shell against spin-polarised states, in our DFT code (325 atoms): 714 s on 16 vCPUs (AMD EPYC).", "r²SCAN and HSE06 single points that test a closed shell against spin-polarised states, in our DFT code, 2 runs (82 atoms): 264 to 310 s each on 16 vCPUs (AMD EPYC)."]}